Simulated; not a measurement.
{"formula": "Sr2Au4Al3Sn", "space_group": "P-4m2", "property": "Mössbauer parameters", "of": {"nucleus": "119Sn"}, "method": {"name": "r²SCAN", "program": "dft", "known_error": "In our tests its isomer shifts missed 27 measured ones by 0.12 mm/s on average, and its splittings were typically a quarter off, and too large for tin(II)."}, "notes": ["The parameters are for atoms at rest. Velocities are for the γ ray of 23.87 keV. The splitting has the sign of eQVzz, for the excited level's tabulated quadrupole moment Q of −132 mb (Stone, IAEA, INDC(NDS)-0833, 2021).", "The isomer shift is against CaSnO₃ or SnO₂, from the density at the nucleus by a straight line that is fitted to the measured shifts of 27 sites. How well it ranks similar crystals hasn't been tested.", "Spin–orbit coupling is left out, which can move the gradients at and beside Au and Sn. In our tests it moved some heavy elements' by next to nothing, and Bi's in Bi₂Se₃ by over half."], "structure": {"cell": {"a": 4.537, "c": 10.737}, "sites": [["Sr", "2g", 0, 0.5, 0.2441], ["Au", "1a", 0, 0, 0], ["Au", "1b", 0.5, 0.5, 0], ["Au", "2g", 0, 0.5, 0.6452], ["Al", "1c", 0.5, 0.5, 0.5], ["Al", "2g", 0, 0.5, 0.883], ["Sn", "1d", 0, 0, 0.5]], "relaxed_in": "r²SCAN", "starting_structure": "a calculated one from the Alexandria database"}, "values": {"sites": {"Sn": {"isomer_shift_mm_per_s": 1.82, "quadrupole_splitting_mm_per_s": 0.67, "Vzz_1e21_V_per_m2": -8.04, "asymmetry": 0, "Vzz_axis": "along c"}}}, "ground_state": {"method": "r²SCAN", "program": "dft", "energy_above_hull_meV_per_atom": 40, "magnetic_order": "none"}, "notes_on_the_results": {"notes": ["By Löwdin's projections, Sn's valence shell holds 1.38 s and 2.89 p electrons, of which the p orbital along the axis of Vzz holds 1.05 electrons, and the two across it 0.92 each on average. These counts move charge from anions to cations, so they compare only between sites with like neighbours, and to about 0.03 electron. In our tests an imbalance of under 0.2 electron followed the gradient poorly. In a few test crystals an s electron was worth about +3.6 mm/s of shift, and a p electron −0.4."]}, "run_times": {"this_property": ["r²SCAN single point with electric field gradients (10 atoms, 1,800 k-points): 23 s on 16 vCPUs (AMD EPYC).", "r²SCAN single point with electric field gradients (10 atoms, 784 k-points): 37 s on 4 vCPUs (AMD EPYC).", "r²SCAN single point (10 atoms, 384 k-points): 34 s on 4 vCPUs (AMD EPYC).", "Together these used 11 vCPU-minutes."]}}